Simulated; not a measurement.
{"property": "capture of carriers at a defect's level", "host": "rutile TiO₂", "formula": "TiO2", "space_group": "P4_2/mnm", "defect": "Al on a site of Ti", "symbol": "Al_Ti", "level": "(0/-1)", "series": ["Capture at the levels of Al_Ti in rutile TiO₂", "Capture at the (0/-1) level of Al_Ti in rutile TiO₂, alone and with a neighbouring defect", "Capture at the (0/-1) level of defects on a site of Ti in rutile TiO₂", "Capture at the (0/-1) level of Al on a cation's site, in several hosts"], "method": "Every value is calculated by DFT, and not measured, in our plane-wave PAW DFT code. Each is under its method's name: the screened hybrid HSE06; DD-r²SCAN, which is r²SCAN with a share of 1/ε∞ = 0.143 of unscreened exact exchange; the middle-range hybrid HISS; or plain r²SCAN, whose gap is too narrow. The cell has 144 sites, on r²SCAN's lattice, with one mean-value k-point and smooth cutoffs centred on 510 eV (HSE06 and HISS) and 540 eV (DD-r²SCAN and r²SCAN). Each charge's start came from a search of many sites, shapes and spins in r²SCAN and HSE06, on an earlier build. HSE06 relaxed those starts. To find two states that a downhill path joins, one charge's structure is then given the other charge and relaxed. Each method relaxed both states at those spins, and followed each along the line through the minima, with closed shells kept unpolarised. Lower electronic states were searched for at both minima's structures, and not at the other points. The points take a looser SCF tolerance than the default, which moved a test's energy by under 0.2 meV. Where the carrier leaves its orbital on the defect, the difference of the two curves is extended as a straight line. Levels have Kumagai and Oba's correction (Phys. Rev. B 89, 195205), and count from that method's own band edges. The ions beyond the cell are added, as a second vibration that a point charge displaces, to the relaxation energies, Huang–Rhys factors, light, barriers and cross-sections. Cross-sections follow Alkauskas, Yan and Van de Walle (Phys. Rev. B 90, 075202), on each method's anharmonic curves. All take HSE06's electron–phonon coupling with the bands within 26 meV of the edge, uncorrected for the cell's charge, and a point charge's Sommerfeld factor at HSE06's harmonic mean mass. That analysis is by our own code. There is no spin–orbit coupling, dispersion term, vibrational entropy or narrowing of the gap by vibrations.", "lab_check": {"result": "This kind missed most of the marks that were set before it was compared with measurements. Only its levels passed. The figures are HSE06's, mostly for Si, Ge and GaN, and no gate oxide or silicon nitride was checked.", "levels": "Passed in HSE06 and DD-r²SCAN, and missed in the other two. 55 of 57 were found, and missed by 0.13 eV on average (10% of the gap), and by up to 0.67. DD-r²SCAN's missed by 0.13, HISS's by 0.18 and r²SCAN's by 0.28. Differences within a host missed by 0.14 eV, which is 90% of their mean size, though those over 0.2 eV had the right sign in 93% of pairs. The only three in oxides (Ga₂O₃ and ZnO) were all about 0.4 eV too shallow (34 to 71% of their depth). HSE06's gaps of GaN and AlN are 8% too narrow, and the other hybrids' 5 to 16% too wide. Oxides' gaps may be further off.", "relaxation_energies": "Missed. 20 were too large by 0.17 eV on average (53% of the measured mean), as an offset and not a factor, and the other hybrids' were larger still. In GaN about 0.07 eV of that comes from how the measured ones are defined. Changes within a host were good to 28%, and those over 0.1 eV had the right sign in 96% of pairs. Ten phonon energies were 37% too low, largely as they leave out the ions beyond the cell.", "light": "Missed. All 16 energies were too low, by 0.45 eV on average (17%; DD-r²SCAN's missed by 12% and HISS's by 11%) and by up to 1.3 in ZnO, though changes over 0.2 eV within a host all had the right sign. Ten widths in GaN were within 11% on average, but their order was unreliable.", "cross_sections": "Missed badly. 30 of 44 got a value. The 16 that release under three times their relaxation energy were off by a median factor of 10, and by up to 10⁵. The other 14 were off by a median factor of about 6,000, and by up to 10¹⁰ or more, nearly all too low, as were all 7 at attractive centres.", "barriers": "Missed. The cross-sections' own had a value for only 11, which missed by 0.02 eV on average, or as much as their size. Of the 16 classical barriers on the curves, 8 were under 0.1 eV, and the rest were 0.12 to 2.3 eV. So a high barrier or a small cross-section here doesn't show that the real capture is slow."}, "known_error": "A random sample, of 69 levels of 25 defects, was repeated in HSE06 in a cell about twice as large, at one k-point. In gaps over 2 eV the levels moved by 0.3% of the gap on average, the relaxation energies by 1.5% of their mean and the barriers by 5% of theirs. In narrower gaps those were 1.3%, 7% and 27%, the last mostly in a few cases. Cross-sections typically moved under twofold, but at worst by over 10⁵ (in Ge). By the later, fuller set of those repeats, about one in nine distances between the minima, and one in seven Huang–Rhys factors, moved by 10% or more. Searching 26 crossings in all coordinates changed their barriers by about 20% of their mean, and lowered 5 by over 0.1 eV. In a small cell, VASP's HSE06 repeated 172 sums of the two relaxation energies to 0.3% of their mean in the wider gaps, and to 0.5% in the narrower. In one more it ended in another electronic state, and was 55% higher. A barrier that rests on an extended curve is rough. Searching 61 defects again, with three times the random moves, found a lower state at 7 of their 183 stable charges (4%).", "definitions": "Q is the mass-weighted distance along the straight line from the higher charge's minimum (x = 0) to the lower's (x = 1). A charge's relaxation energy is its energy at the other's structure above its own minimum. Its phonon energy is from the cell's curvature along Q about that minimum, and its Huang–Rhys factor counts the phonons in its relaxation. A barrier on the curves is the least classical energy at which the two states meet, with the carrier at its band's edge. Tunnelling or a crossing off the line can make a real activation energy far lower, and a repulsive centre's field adds to it. Marcus's is (released − λ)²/4λ, for the mean relaxation energy λ, where the two are within twofold. A capture is inverted if it releases more than the final charge's relaxation energy. Light's energies are vertical ones, between the level and that band's edge. They're given where they lie in the gap and both charges keep the carrier on the defect, and don't show that it glows. A width is at half height, for a Gaussian. It takes one vibration along the line for all those in the cell, and so is narrower than they would give wherever soft and stiff ones both take part. A cross-section is for direct capture by many phonons alone, into one final structure, and is the coefficient over √(3kT/m), with the density-of-states mass. It leaves out capture through excited or hydrogen-like states, other vibrations, Auger capture and light, so a real one can be far larger. The carrier is taken to be in its band, though many oxides trap holes by themselves. A host's atom between the sites, with an empty site beside it, has sometimes just swung aside by about 1 Å, with its bonds whole. A small v is a vacancy.", "notes_with_values_in_HSE06_unless_they_name_another_method": ["This host has a very soft polar vibration, so its values depend more than most on the cell and the lattice.", "In this host HSE06 traps a hole with no defect, about 0.23 eV from its band's edge, and an electron about 0.21 eV from its own. So a defect binds one only by as much as its level is deeper than that.", "Some of these results are doubtful; see the notes after them."], "band_gap_eV": {"HSE06": 3.42, "DD-r²SCAN": 3.47, "HISS": 4.16, "r²SCAN": 2.22}, "level_above_valence_band_eV": {"HSE06": 0.35, "DD-r²SCAN": 0.42, "HISS": 0.88}, "distance_between_the_minima_u½Å": {"HSE06": 3.93, "DD-r²SCAN": 4.03, "HISS": 3.41}, "longest_move_of_an_atom_Å": {"HSE06": 0.25, "DD-r²SCAN": 0.25, "HISS": 0.29}, "part_of_each_relaxation_energy_from_ions_beyond_the_cell_eV": 0.26, "states": [{"charge": 0, "net_spin_μB": 1, "structure_in_HSE06": "One Al lies on a 6-fold site of Ti, with 6 O at 1.87 to 1.96 Å.", "relaxation_is_a_rough_one_from_an_extended_curve_in": "HSE06, DD-r²SCAN and HISS", "relaxation_energy_eV": {"HSE06": 1.24, "DD-r²SCAN": 1.19, "HISS": 1.58}, "phonon_energy_meV": {"HSE06": 26, "DD-r²SCAN": 25, "HISS": 34}, "Huang_Rhys_factor": {"HSE06": 40.0, "DD-r²SCAN": 40.0, "HISS": 42.0}}, {"charge": -1, "net_spin_μB": 0, "structure_in_HSE06": "One Al lies on a 6-fold site of Ti, with 6 O at 1.90 to 1.97 Å.", "relaxation_energy_eV": {"HSE06": 1.47, "DD-r²SCAN": 1.44, "HISS": 1.64}, "phonon_energy_meV": {"HSE06": 29, "DD-r²SCAN": 28, "HISS": 35}, "Huang_Rhys_factor": {"HSE06": 45.0, "DD-r²SCAN": 45.0, "HISS": 42.0}}], "electron_capture": {"reaction": "Al_Ti(0) + e⁻ → Al_Ti(-1)", "centre": "neutral", "energy_released_eV": {"HSE06": 3.07, "DD-r²SCAN": 3.05, "HISS": 3.27}, "Marcus's_barrier_eV": {"HSE06": 0.54, "DD-r²SCAN": 0.57, "HISS": 0.43}, "emitted_light_eV": {"HSE06": 1.6, "DD-r²SCAN": 1.62, "HISS": 1.64}, "its_width_at_0_K_eV": {"HSE06": 0.53, "DD-r²SCAN": 0.53, "HISS": 0.58}, "doubts_on_the_cross_section": "The coupling along the line is very weak, as it is where symmetry forbids it, so other vibrations, or a band just past the edge, may carry the capture.", "direct_multiphonon_cross_section_at_300_K_cm²": {"HSE06": 1e-24, "DD-r²SCAN": "under 1e-24", "HISS": 1.3e-24}, "in_HSE06": {"coupling_eV_per_u½Å": 0.0005, "coupling_taken_at": "Al_Ti(0)", "Sommerfeld_factor_at_300_K": 1.0, "coefficient_at_300_K_cm³_per_s": 1.2e-17, "cross_section_cm²": {"150 K": "under 1e-24", "450 K": 8.5e-24}}}, "hole_capture": {"reaction": "Al_Ti(-1) + h⁺ → Al_Ti(0)", "centre": "attractive", "energy_released_eV": {"HSE06": 0.35, "DD-r²SCAN": 0.42, "HISS": 0.88}, "barrier_rests_on_an_extended_curve_in": "HSE06, DD-r²SCAN and HISS", "barrier_on_the_curves_eV": {"HISS": 0.09}, "Marcus's_barrier_eV": {"HSE06": 0.19, "DD-r²SCAN": 0.15, "HISS": 0.08}, "absorbed_light_that_frees_the_carrier_eV": {"HSE06": 1.82, "DD-r²SCAN": 1.86, "HISS": 2.52}, "doubts_on_the_cross_section": "An attractive centre often captures much faster through its hydrogen-like states.", "direct_multiphonon_cross_section_at_300_K_cm²": {"HSE06": 2.4e-16, "DD-r²SCAN": 1.2e-15, "HISS": 6.6e-15}, "its_range_among_the_hybrids_in_decades": 1.4, "in_HSE06": {"coupling_eV_per_u½Å": 0.071, "coupling_taken_at": "Al_Ti(0)", "Sommerfeld_factor_at_300_K": 1.3, "coefficient_at_300_K_cm³_per_s": 1.7e-09, "cross_section_cm²": {"150 K": 6.8e-18, "450 K": 1.1e-15}, "its_activation_energy_near_300_K_eV": 0.11}}, "agreement_between_methods": {"the_level_lies": {"in the gap's lower half": "HSE06, DD-r²SCAN and HISS"}, "the_lower_barrier_on_the_curves_is": {"the hole's": "HSE06, DD-r²SCAN and HISS"}, "the_electron's_capture_is": {"inverted": "HSE06, DD-r²SCAN and HISS"}, "the_hole's_capture_is": {"not inverted": "HSE06, DD-r²SCAN and HISS"}, "range_of_λ_among_the_hybrids_as_percent_of_its_mean": 21}, "atoms_in_HSE06": {"orbital_that_takes_the_carrier": "By Löwdin's projections at x = 0.5 and one k-point, which can make like atoms differ, it has 62% on O6 (mostly p), and 4% on the half of the atoms that is furthest from the defect.", "bonds_and_near_distances_that_change_most_Å_from_0_to_-1": ["Ti1–O6 2.160 → 1.910", "Ti2–O6 2.169 → 1.938", "Ti2–O9 1.838 → 2.045", "Ti3–O10 2.113 → 1.915", "Ti1–O8 1.815 → 1.989", "O7–Ti3 1.889 → 2.055"], "columns": "atom | place at x = 0, in Å from the defect's middle | move to x = 1, in Å | moments at x = 0 and 1, in μB | Bader charges likewise", "nearest_atoms": ["Al1 | 0.00 0.00 0.00 | -0.04 0.04 0.04 | 0.01 0.00 | 2.60 2.60", "O1 | 0.86 -0.85 -1.43 | -0.01 0.01 0.02 | 0.00 0.00 | -1.34 -1.33", "O2 | 0.85 -0.85 1.49 | -0.01 0.01 -0.01 | 0.00 0.00 | -1.34 -1.33", "O3 | -0.91 0.92 -1.41 | -0.01 0.01 0.01 | 0.00 0.00 | -1.32 -1.33", "O4 | -1.42 -1.32 0.06 | -0.01 -0.03 -0.02 | 0.03 0.00 | -1.30 -1.30", "O5 | 1.32 1.42 0.04 | 0.03 0.01 -0.01 | 0.02 0.00 | -1.31 -1.30", "O6 | -0.93 0.94 1.44 | 0.01 0.00 0.05 | 0.82 0.00 | -0.86 -1.33", "Ti1 | 0.09 -0.05 3.07 | -0.16 0.16 -0.08 | 0.00 0.00 | 2.44 2.46", "Ti2 | -2.44 2.50 1.49 | 0.19 -0.14 0.01 | 0.00 0.00 | 2.43 2.45", "O7 | -0.91 0.93 4.46 | -0.01 0.01 0.00 | 0.00 0.00 | -1.23 -1.22", "O8 | 0.88 -0.86 4.49 | -0.02 0.02 -0.03 | 0.00 0.00 | -1.21 -1.22", "Ti3 | -2.24 2.27 4.42 | -0.12 0.13 0.04 | 0.00 0.00 | 2.45 2.45", "O9 | -3.76 3.78 1.52 | 0.02 -0.02 0.00 | 0.00 0.00 | -1.22 -1.23", "O10 | -3.74 3.76 4.47 | 0.01 -0.01 0.01 | 0.00 0.00 | -1.22 -1.24"]}, "curves_in_HSE06": {"columns": "x | Q in u½Å | the cell's energy in eV above its own minimum, of Al_Ti(0) | of Al_Ti(-1). Brackets mark a point that the curve leaves out, as one charge's electrons are changing their state there or before it, and a dash one that wasn't obtained.", "points": ["-1.18 | -4.63 | 2.637 | 6.134", "-0.91 | -3.57 | 1.434 | 4.501", "-0.63 | -2.48 | 0.632 | 3.191", "-0.35 | -1.38 | 0.180 | 2.172", "0.00 | 0.00 | 0.000 | 1.210", "0.25 | 0.98 | 0.074 | 0.706", "0.50 | 1.97 | 0.261 | 0.331", "0.75 | 2.95 | (0.419) | 0.089", "1.00 | 3.93 | (0.377) | 0.000", "1.32 | 5.19 | (0.555) | 0.178", "1.58 | 6.20 | (1.009) | 0.638", "1.82 | 7.16 | (1.803) | 1.439", "2.06 | 8.09 | (2.998) | 2.643"]}, "host_crystal": {"primitive_cell_Å": ["0.0000 0.0000 2.9532", "4.5962 0.0000 0.0000", "0.0000 4.5962 0.0000"], "supercell_matrix": [[3, 0, 2], [-3, 2, 0], [-3, 0, 2]], "nearest_image_Å": 12.8, "means_over_directions_in_r²SCAN": {"optical_permittivity": 7.0, "static_permittivity": 562.0, "mean_longitudinal_optical_phonon_meV": 95}, "masses_of_one_band_and_valley_in_HSE06": {"electron": {"density_of_states": 0.89, "harmonic_mean": 0.84}, "hole": {"density_of_states": 2.6, "harmonic_mean": 2.6}}}, "notes_on_the_results": {"notes_with_values_in_HSE06_unless_they_name_another_method": ["In r²SCAN a carrier spread over the cell on relaxing, so there are no values.", "With no defect, this host traps two holes in HSE06 as an O–O bond, and this level is little deeper than that, if at all. "]}, "run_times": ["HSE06 relaxation and search for lower electronic states in our DFT code, 3 runs (144 atoms): 32 to 34 s each on one H100.", "HSE06 in our DFT code: both charges' relaxations, the points of both curves, and the searches for lower electronic states (144 atoms): 161 s on one H100.", "HSE06 relaxation of the perfect supercell, and band edges in the primitive cell, in our DFT code (144 atoms): 18 s on one H200.", "HSE06 electron–phonon couplings with the band edges in our DFT code (144 atoms): 84 s on one H100.", "DD-r²SCAN in our DFT code: both charges' relaxations, the points of both curves, and the searches for lower electronic states (144 atoms): 202 s on one H100.", "DD-r²SCAN relaxation of the perfect supercell, and band edges in the primitive cell, in our DFT code (144 atoms): 30 s on one H200.", "HISS in our DFT code: both charges' relaxations, the points of both curves, and the searches for lower electronic states (144 atoms): 230 s on one H100.", "HISS relaxation of the perfect supercell, and band edges in the primitive cell, in our DFT code (144 atoms): 29 s on one H100.", "r²SCAN in our DFT code: both charges' relaxations, the points of both curves, and the searches for lower electronic states (144 atoms): 937 s on 32 vCPUs (AMD EPYC 9755).", "r²SCAN relaxation of the perfect supercell, and band edges in the primitive cell, in our DFT code (144 atoms): 14 s on 32 vCPUs (AMD EPYC)."]}